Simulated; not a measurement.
{"formula": "Sr2MgSi2O7", "space_group": "P-42_1m", "property": "relaxed structure and ground state", "method": {"name": "PBE0", "program": "dft", "in_general": "The crystal is relaxed with density functional theory in a plane-wave PAW code, using PBE0, a hybrid functional with a quarter of exact exchange, with spin. DFT starts from a learned potential's guess (PET-MAD or PET-OMat) where that lies near the starting structure, and from the starting structure too where the guess goes far. A few collinear magnetic orders are tried wherever a moment survives, and the relaxation keeps the starting symmetry unless such an order lowers it. All this is at 0 K, for perfectly ordered crystals, without zero-point energy, spin–orbit coupling, a Hubbard U or long-range dispersion forces. Here r²SCAN relaxes each crystal first and searches its magnetic orders. PBE0 then relaxes it again on a coarser k-mesh, and its energy is corrected to the usual mesh by the change that r²SCAN shows between the two. In HSE06, where we tested it, that leaves an error of about 2 meV per atom in an insulator, and up to 20 in a metal. Where both functionals give a crystal no moments and a gap of over 0.15 eV, and r²SCAN shows that the coarser mesh displaces its structure, that is corrected in the same way."}, "structure": {"cell": {"a": 8.018, "c": 5.172}, "sites": [["Sr", "4e", 0.1661, 0.6661, 0.4922], ["Mg", "2a", 0, 0, 0], ["Si", "4e", 0.3614, 0.8614, 0.0563], ["O", "2c", 0, 0.5, 0.8363], ["O", "4e", 0.3601, 0.8601, 0.7467], ["O", "8f", 0.0797, 0.1901, 0.8027]], "relaxed_in": "PBE0", "starting_structure": "a measured one from the Crystallography Open Database", "before_relaxation": {"space_group": "P-42_1m", "cell": {"a": 8.011, "c": 5.164}, "sites": [["Sr", "4e", 0.1659, 0.6659, 0.4926], ["Mg", "2a", 0, 0, 0], ["Si", "4e", 0.3647, 0.8647, 0.0542], ["O", "2c", 0, 0.5, 0.842], ["O", "4e", 0.3616, 0.8616, 0.7494], ["O", "8f", 0.0788, 0.1947, 0.8111]]}}, "values": {"volume_Å3_per_atom": 13.86, "density_g_per_cm3": 3.67, "formation_energy_eV_per_atom": -3.115, "band_gap_eV": 7.05, "least_direct_gap_eV": 7.35, "magnetic_order": "none"}, "measured": ["Measured at 293 K: a = 8.011 Å and c = 5.164 Å (Endo et al., Inorganic Chemistry, 2010; COD 4317123). The relaxed volume is 0.3% larger. In the measured cell, the relaxed fractional coordinates put every atom within 0.06 Å of its measured place."], "notes_on_the_results": {"notes": ["Relaxed Sr₂MgSi₂O₇: space group P-42_1m, 24 atoms in the primitive cell, 13.86 Å³ per atom, 3.67 g/cm³", "Neighbours: Sr has 8 O at 2.55 to 2.79 Å. Mg has 4 O at 1.94 Å [MgO₄ tetrahedron, angles 106 to 117°]. Si has 4 O (1 at 1.60, 2 at 1.63 and 1 at 1.67 Å) [SiO₄ tetrahedron, angles 103 to 116°]. O1 has 2 Si at 1.67 Å (141° apart) and 2 Sr at 2.59 Å. O2 has 1 Si at 1.60 Å and 3 Sr (1 at 2.56 and 2 at 2.76 Å). O3 has 1 Si at 1.63 Å, 1 Mg at 1.94 Å and 2 Sr at 2.55 and 2.79 Å. The shortest Mg–Si distance is 3.12 Å, Si–Si 3.14 Å, Sr–Si 3.16 Å, Sr–Sr 3.77 Å and Sr–Mg 3.93 Å.", "Formation energy: −3.115 eV per atom, from fcc Sr (space group Fm-3m), hcp Mg (space group P6_3/mmc), Si (space group Fd-3m) and O₂ molecules.", "Magnetism: no moments.", "r²SCAN had relaxed the crystal to 13.81 Å³ per atom.", "Band gap (PBE0): 7.05 eV, indirect, from Z to Γ. The least direct gap is 7.35 eV, at Γ. On this structure r²SCAN's gap is 5.25 eV, and its least direct gap is 5.53 eV."]}, "run_times": {"this_calculation": ["r²SCAN single point, 4 runs (24 atoms): from 6 s (8 k-points) to 31 s (175 k-points) on 4 vCPUs (AMD EPYC), summing to 81 s.", "r²SCAN relaxation (24 atoms, 24 k-points, 4 steps): 18 s on 4 vCPUs (AMD EPYC).", "PBE0 relaxation (24 atoms, 8 k-points, 5 steps): 29 s on 16 vCPUs (AMD EPYC).", "r²SCAN single point with band energies (24 atoms, 24 k-points, bands at 39 k-points): 14 s on 16 vCPUs (Intel Xeon).", "r²SCAN single point with band energies (24 atoms, 24 k-points, bands at 13 k-points): 37 s on 4 vCPUs (AMD EPYC).", "PBE0 single point (24 atoms, 16 k-points): 12 s on 16 vCPUs (AMD EPYC).", "Together these used 24 vCPU-minutes."]}}